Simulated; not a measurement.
{"material": "amorphous Be₂La₂O₅ on Si₃Ge", "family": "amorphous insulators on silicon, germanium and other cubic channels", "design": {"channel": "Si3Ge", "host": "La", "guest": "Be", "share": 0.5, "nitrogen": 0}, "what": "one periodic stack of amorphous Be₂La₂O₅ and Si₃Ge(001), with two interfaces", "formula": "Be28La28Ge24O86Si64", "method": "A stack is periodic, with two abrupt interfaces on Si₃Ge(001), and has no native oxide, interlayer, hydrogen or fixed charge. The insulator has just enough extra anions to take the electrons of the faces' cut bonds. The channel is an unstrained, ordered cell of eight atoms, and not a random alloy. The insulator was melted and quenched between the faces by the learned potential PET-MAD, with every mass set to 25 u, under restraints that keep the channel whole, its back bonds free of anions, the anions apart and the film unpolarised. Then r²SCAN relaxed it for up to about eight steps at one k-point, with the channel's inner planes held, and lined up the two sides by the potentials at their atoms. The insulator's edges are medians over 6 cells of the glass alone, which PET-MAD quenched and r²SCAN relaxed. They are from PBE0 with 1/ε∞ of exact exchange, in one snapshot of PET-MAD's zero-point and 300 K vibrations. The channel's edges are HSE06's at r²SCAN's lattice, with the valence edge raised as spin–orbit coupling raises r²SCAN's. The code is our DFT code, but for the channel's lattice and spin–orbit shift and the glass's ε∞, which are VASP's.", "check_against_measurements": {"summary": "This method failed its check, against internal photoemission from one group on 12 channels and photoemission from seven groups on silicon. Between channels, a change in the insulator's conduction edge over the channel's valence edge was 0.68 eV off (root mean square), where 0.5 was allowed and predicting no change gives 0.70. A change of insulator was 0.69 eV off for electrons, against 0.64, and 0.87 for holes, against 0.92. Without silica, both were about twice as far off as predicting no change. Against internal photoemission, the conduction edges of insulators other than silica lay 0.5 eV too low on silicon, on average, and 0.5 eV too high on germanium. Barriers for holes were 0.7 eV too high on average, and Al₂O₃'s and HfO₂'s on silicon 0.9 to 2.3 eV too high. Nine of the alloy channels weren't compared, SiGe among them. The channel's gap, which the barrier for electrons subtracts, is unchecked, as are the density, the permittivity and the bonds.", "properties": {}}, "caveats": ["The potential feels no long-range field, and it sets where the ions near the interface end up, and so the interface's dipole. Melting eight pairs again in r²SCAN moved their mean barriers by up to 0.7 eV, and the standard errors leave that out.", "A stack has a gap if r²SCAN gives it over 0.3 eV at its one k-point. The others are averaged in, and the mean is unsound if they are the majority.", "By our own rule, a cell is partly crystallised if its cations' strongest Bragg peak is over half a perfect crystal's. Glassy ones have 0.15 to 0.4 of it, and some lie between.", "The hybrid's gaps of these glasses can miss those of real films by about 2 eV either way. Silica's is 9.9 eV against a measured 8.9 (Afanas'ev and Stesmans, 2000)."], "against_photoemission": "This very pair wasn't compared. In the check's AlLaO₃ on Si, the insulator's conduction edge over the channel's valence edge is within 0.1 eV of one group's measured value, and the barrier for holes is 0.36 eV above what follows from that group's gap of the insulator. In the check's LaLuO₃ on Si, the insulator's conduction edge over the channel's valence edge is 0.12 eV below one group's measured value, and the barrier for holes is 0.21 eV above what follows from that group's gap of the insulator. In the check's LaScO₃ on Si, the insulator's conduction edge over the channel's valence edge is 0.18 eV below one group's measured value, and the barrier for holes is within 0.1 eV of what follows from that group's gap of the insulator. This design may miss by another amount.", "this_stack": {"electron_barrier_ev": 2.523, "hole_barrier_ev": 2.461, "r2scan_gap_at_one_k_point_ev": 1.126}, "mean_of_all_stacks": {"electron_barrier_ev": 2.441, "hole_barrier_ev": 2.543, "percent_with_a_gap": 100.0}, "partly_crystallised": false, "strongest_bragg_peak_of_the_cations": 0.193, "mean_atom_of_the_channel_faces": {"bonds_to_insulator_anions": 2.0, "bonds_to_insulator_cations": 0.0, "bonds_along_the_face": 0.0, "share_with_under_four_bonds": 0.0}, "largest_force_left_ev_angstrom": 0.166, "quench_ps": 14.1, "structure_from_learned_potential": {"lattice_angstrom": [[10.99, 0.0, 0.0], [0.0, 10.99, 0.0], [0.0, 0.0, 31.203]], "sites_fractional": [["Si", 0.0155, 0.0272, 0.4403], ["Si", 0.2309, 0.2297, 0.4398], ["Si", 0.0157, 0.5123, 0.4345], ["Si", 0.232, 0.7053, 0.4394], ["Si", 0.5306, 0.0119, 0.4486], ["Si", 0.7382, 0.2187, 0.4431], ["Si", 0.5148, 0.5172, 0.4432], ["Si", 0.7287, 0.7177, 0.4432], ["Ge", 0.1247, 0.367, 0.3946], ["Si", 0.3841, 0.1209, 0.4021], ["Ge", 0.1251, 0.8693, 0.4007], ["Si", 0.3795, 0.6174, 0.3954], ["Ge", 0.6225, 0.3666, 0.4022], ["Si", 0.8753, 0.1249, 0.3953], ["Ge", 0.6231, 0.8672, 0.401], ["Si", 0.8731, 0.6256, 0.3962], ["Si", 0.996, 0.2479, 0.3508], ["Ge", 0.2544, 0.9982, 0.3548], ["Si", 0.9978, 0.7513, 0.3531], ["Ge", 0.2518, 0.4967, 0.3509], ["Si", 0.4984, 0.2476, 0.3546], ["Ge", 0.7484, 0.9947, 0.3531], ["Si", 0.4976, 0.7502, 0.3529], ["Ge", 0.7475, 0.4948, 0.3536], ["Si", 0.1236, 0.1264, 0.3082], ["Si", 0.3764, 0.3736, 0.3082], ["Si", 0.1236, 0.6264, 0.3082], ["Si", 0.3764, 0.8736, 0.3082], ["Si", 0.6236, 0.1264, 0.3082], ["Si", 0.8764, 0.3736, 0.3082], ["Si", 0.6236, 0.6264, 0.3082], ["Si", 0.8764, 0.8736, 0.3082], ["Si", 0.9986, 0.0014, 0.2651], ["Si", 0.2514, 0.2486, 0.2651], ["Si", 0.9986, 0.5014, 0.2651], ["Si", 0.2514, 0.7486, 0.2651], ["Si", 0.4986, 0.0014, 0.2651], ["Si", 0.7514, 0.2486, 0.2651], ["Si", 0.4986, 0.5014, 0.2651], ["Si", 0.7514, 0.7486, 0.2651], ["Ge", 0.1236, 0.3736, 0.2211], ["Si", 0.3764, 0.1264, 0.2211], ["Ge", 0.1236, 0.8736, 0.2211], ["Si", 0.3764, 0.6264, 0.2211], ["Ge", 0.6236, 0.3736, 0.2211], ["Si", 0.8764, 0.1264, 0.2211], ["Ge", 0.6236, 0.8736, 0.2211], ["Si", 0.8764, 0.6264, 0.2211], ["Si", 0.9986, 0.2486, 0.1761], ["Ge", 0.2514, 0.0014, 0.1761], ["Si", 0.9986, 0.7486, 0.1761], ["Ge", 0.2514, 0.5014, 0.1761], ["Si", 0.4986, 0.2486, 0.1761], ["Ge", 0.7514, 0.0014, 0.1761], ["Si", 0.4986, 0.7486, 0.1761], ["Ge", 0.7514, 0.5014, 0.1761], ["Si", 0.1236, 0.1264, 0.1321], ["Si", 0.3764, 0.3736, 0.1321], ["Si", 0.1236, 0.6264, 0.1321], ["Si", 0.3764, 0.8736, 0.1321], ["Si", 0.6236, 0.1264, 0.1321], ["Si", 0.8764, 0.3736, 0.1321], ["Si", 0.6236, 0.6264, 0.1321], ["Si", 0.8764, 0.8736, 0.1321], ["Si", 0.9964, 0.0032, 0.0902], ["Si", 0.2513, 0.253, 0.089], ["Si", 0.0015, 0.4959, 0.0915], ["Si", 0.2559, 0.747, 0.0892], ["Si", 0.5041, 0.9982, 0.0876], ["Si", 0.7556, 0.2436, 0.086], ["Si", 0.4996, 0.5002, 0.0875], ["Si", 0.7458, 0.7543, 0.091], ["Ge", 0.1132, 0.3679, 0.044], ["Si", 0.3881, 0.1369, 0.0477], ["Ge", 0.124, 0.8759, 0.05], ["Si", 0.3797, 0.6296, 0.0423], ["Ge", 0.629, 0.3735, 0.0434], ["Si", 0.8836, 0.1155, 0.0397], ["Ge", 0.6244, 0.8653, 0.0406], ["Si", 0.8835, 0.6343, 0.0544], ["Si", 0.0287, 0.2155, 0.9954], ["Ge", 0.2477, 0.0141, 0.01], ["Si", 0.0004, 0.7492, 0.0087], ["Ge", 0.2134, 0.5309, 0.0039], ["Si", 0.506, 0.2505, 0.9979], ["Ge", 0.7833, 0.9561, 0.994], ["Si", 0.5285, 0.7162, 0.9951], ["Ge", 0.7624, 0.5241, 0.0066], ["La", 0.0335, 0.4527, 0.9167], ["O", 0.0503, 0.8962, 0.8169], ["O", 0.3288, 0.3371, 0.8847], ["O", 0.3824, 0.8784, 0.5642], ["La", 0.0089, 0.1418, 0.7144], ["La", 0.6362, 0.587, 0.6172], ["O", 0.3285, 0.5339, 0.8329], ["O", 0.0665, 0.663, 0.8913], ["Be", 0.0936, 0.6373, 0.6303], ["O", 0.4221, 0.3195, 0.9637], ["Be", 0.5096, 0.3824, 0.5808], ["O", 0.1449, 0.1433, 0.8513], ["Be", 0.9055, 0.4421, 0.8324], ["O", 0.6469, 0.6656, 0.8882], ["O", 0.9828, 0.6826, 0.6048], ["O", 0.4174, 0.8741, 0.7367], ["O", 0.6829, 0.4035, 0.666], ["O", 0.6684, 0.9125, 0.7255], ["O", 0.7961, 0.7223, 0.6603], ["O", 0.809, 0.2572, 0.4866], ["Be", 0.493, 0.8575, 0.5341], ["La", 0.5454, 0.2085, 0.8295], ["Be", 0.815, 0.8229, 0.8238], ["Be", 0.6742, 0.1256, 0.9351], ["La", 0.1644, 0.3088, 0.5613], ["O", 0.3092, 0.6698, 0.716], ["O", 0.1449, 0.1263, 0.9835], ["O", 0.485, 0.9578, 0.4949], ["O", 0.9662, 0.9818, 0.4856], ["O", 0.056, 0.5629, 0.6693], ["O", 0.0427, 0.4358, 0.8447], ["O", 0.9812, 0.2704, 0.9514], ["O", 0.0595, 0.1974, 0.6356], ["O", 0.5959, 0.3873, 0.7715], ["O", 0.8872, 0.9865, 0.7665], ["La", 0.9933, 0.6443, 0.5335], ["O", 0.483, 0.7535, 0.9478], ["O", 0.868, 0.6932, 0.8233], ["Be", 0.5645, 0.3299, 0.6643], ["O", 0.906, 0.1225, 0.5734], ["La", 0.4342, 0.0887, 0.5838], ["O", 0.0066, 0.2406, 0.7818], ["O", 0.1108, 0.8295, 0.5458], ["O", 0.1959, 0.2436, 0.7063], ["O", 0.4472, 0.5234, 0.9135], ["O", 0.3106, 0.1538, 0.6411], ["Be", 0.3923, 0.5274, 0.7881], ["O", 0.636, 0.6164, 0.9872], ["O", 0.0274, 0.7787, 0.7394], ["La", 0.0622, 0.9825, 0.6011], ["La", 0.7904, 0.0122, 0.5316], ["La", 0.2608, 0.965, 0.8122], ["O", 0.8552, 0.4378, 0.7857], ["O", 0.8372, 0.5144, 0.9561], ["O", 0.2298, 0.6575, 0.6205], ["O", 0.2974, 0.7428, 0.4837], ["O", 0.212, 0.0923, 0.5571], ["La", 0.2027, 0.3191, 0.8089], ["O", 0.6925, 0.1172, 0.7845], ["O", 0.7768, 0.7637, 0.4902], ["La", 0.2269, 0.4816, 0.6981], ["O", 0.3623, 0.4229, 0.758], ["Be", 0.6959, 0.7012, 0.5268], ["O", 0.4705, 0.6454, 0.7852], ["O", 0.7668, 0.6017, 0.5519], ["O", 0.1339, 0.9803, 0.7439], ["La", 0.6584, 0.4151, 0.9149], ["O", 0.2225, 0.9258, 0.8839], ["La", 0.8575, 0.7065, 0.9019], ["Be", 0.411, 0.4551, 0.8674], ["Be", 0.3571, 0.4141, 0.931], ["O", 0.8559, 0.8833, 0.5985], ["O", 0.158, 0.5106, 0.5448], ["Be", 0.7655, 0.46, 0.5537], ["O", 0.4952, 0.985, 0.6672], ["O", 0.9034, 0.8276, 0.9778], ["O", 0.925, 0.3534, 0.7114], ["Be", 0.483, 0.3658, 0.7445], ["La", 0.7056, 0.9681, 0.6464], ["O", 0.8932, 0.3948, 0.5521], ["La", 0.673, 0.562, 0.8096], ["La", 0.5964, 0.8904, 0.8775], ["O", 0.6442, 0.1081, 0.4613], ["O", 0.6098, 0.169, 0.976], ["O", 0.1156, 0.6149, 0.453], ["O", 0.8039, 0.1378, 0.674], ["La", 0.9153, 0.5938, 0.718], ["O", 0.1304, 0.1227, 0.4538], ["O", 0.2339, 0.4784, 0.9507], ["La", 0.9493, 0.073, 0.8354], ["Be", 0.3866, 0.3548, 0.5045], ["Be", 0.9759, 0.3761, 0.7604], ["O", 0.2808, 0.7559, 0.7995], ["O", 0.0845, 0.4822, 0.7595], ["La", 0.2283, 0.9422, 0.5058], ["Be", 0.6882, 0.731, 0.6934], ["Be", 0.531, 0.8881, 0.7059], ["O", 0.6769, 0.203, 0.8946], ["O", 0.2433, 0.3614, 0.6308], ["Be", 0.7393, 0.9916, 0.7672], ["O", 0.0981, 0.6545, 0.9847], ["O", 0.7118, 0.6802, 0.7394], ["Be", 0.5049, 0.6548, 0.9039], ["Be", 0.3718, 0.7401, 0.755], ["O", 0.6239, 0.6145, 0.4571], ["O", 0.2722, 0.2923, 0.4845], ["O", 0.4073, 0.3118, 0.5502], ["La", 0.0901, 0.6612, 0.8138], ["O", 0.4613, 0.5232, 0.5939], ["La", 0.282, 0.1179, 0.9091], ["O", 0.8214, 0.4721, 0.8705], ["O", 0.9541, 0.4579, 0.4774], ["Be", 0.1123, 0.8677, 0.7129], ["O", 0.3065, 0.9484, 0.9636], ["O", 0.5643, 0.7569, 0.6723], ["O", 0.5807, 0.7558, 0.5445], ["O", 0.5493, 0.416, 0.8523], ["O", 0.4544, 0.0426, 0.8687], ["O", 0.1456, 0.8936, 0.666], ["Be", 0.3592, 0.2857, 0.6334], ["Be", 0.8886, 0.3605, 0.5038], ["O", 0.6377, 0.0472, 0.5817], ["La", 0.3411, 0.794, 0.6589], ["O", 0.4266, 0.7393, 0.8698], ["Be", 0.1866, 0.2351, 0.6546], ["Be", 0.009, 0.9018, 0.7684], ["O", 0.446, 0.4698, 0.4858], ["Be", 0.3809, 0.6803, 0.8267], ["La", 0.8532, 0.2782, 0.62], ["La", 0.7362, 0.2813, 0.7338], ["La", 0.327, 0.6308, 0.5535], ["La", 0.2589, 0.7671, 0.9207], ["Be", 0.8787, 0.7601, 0.6212], ["O", 0.4941, 0.2979, 0.6238], ["O", 0.6585, 0.3984, 0.5743], ["O", 0.7261, 0.9911, 0.9422], ["O", 0.3594, 0.1605, 0.7884], ["O", 0.8229, 0.8952, 0.8666], ["O", 0.503, 0.2793, 0.7059], ["Be", 0.6774, 0.8047, 0.7579], ["O", 0.69, 0.8564, 0.8025], ["La", 0.3638, 0.103, 0.7149]]}, "structure_after_r2scan": {"lattice_angstrom": [[10.99, 0.0, 0.0], [0.0, 10.99, 0.0], [0.0, 0.0, 31.203]], "sites_fractional": [["Si", 0.0091, 0.0258, 0.4383], ["Si", 0.2246, 0.2298, 0.4399], ["Si", 0.0154, 0.5178, 0.433], ["Si", 0.2311, 0.7117, 0.4378], ["Si", 0.5279, 0.0213, 0.445], ["Si", 0.7372, 0.2233, 0.44], ["Si", 0.5106, 0.5189, 0.4404], ["Si", 0.7299, 0.7128, 0.4409], ["Ge", 0.123, 0.3689, 0.3945], ["Si", 0.3804, 0.1267, 0.4007], ["Ge", 0.1222, 0.872, 0.3997], ["Si", 0.3769, 0.6221, 0.394], ["Ge", 0.6205, 0.3691, 0.4004], ["Si", 0.8747, 0.1277, 0.3933], ["Ge", 0.6226, 0.8682, 0.4011], ["Si", 0.873, 0.6258, 0.3936], ["Si", 0.9969, 0.2494, 0.3499], ["Ge", 0.2534, 0.9994, 0.3542], ["Si", 0.9986, 0.7522, 0.3519], ["Ge", 0.2516, 0.4973, 0.3505], ["Si", 0.4979, 0.2491, 0.3532], ["Ge", 0.7481, 0.9949, 0.3525], ["Si", 0.4985, 0.7513, 0.3521], ["Ge", 0.7472, 0.4946, 0.3523], ["Si", 0.1236, 0.1264, 0.3082], ["Si", 0.3764, 0.3736, 0.3082], ["Si", 0.1236, 0.6264, 0.3082], ["Si", 0.3764, 0.8736, 0.3082], ["Si", 0.6236, 0.1264, 0.3082], ["Si", 0.8764, 0.3736, 0.3082], ["Si", 0.6236, 0.6264, 0.3082], ["Si", 0.8764, 0.8736, 0.3082], ["Si", 0.9986, 0.0014, 0.2651], ["Si", 0.2514, 0.2486, 0.2651], ["Si", 0.9986, 0.5014, 0.2651], ["Si", 0.2514, 0.7486, 0.2651], ["Si", 0.4986, 0.0014, 0.2651], ["Si", 0.7514, 0.2486, 0.2651], ["Si", 0.4986, 0.5014, 0.2651], ["Si", 0.7514, 0.7486, 0.2651], ["Ge", 0.1236, 0.3736, 0.2211], ["Si", 0.3764, 0.1264, 0.2211], ["Ge", 0.1236, 0.8736, 0.2211], ["Si", 0.3764, 0.6264, 0.2211], ["Ge", 0.6236, 0.3736, 0.2211], ["Si", 0.8764, 0.1264, 0.2211], ["Ge", 0.6236, 0.8736, 0.2211], ["Si", 0.8764, 0.6264, 0.2211], ["Si", 0.9986, 0.2486, 0.1761], ["Ge", 0.2514, 0.0014, 0.1761], ["Si", 0.9986, 0.7486, 0.1761], ["Ge", 0.2514, 0.5014, 0.1761], ["Si", 0.4986, 0.2486, 0.1761], ["Ge", 0.7514, 0.0014, 0.1761], ["Si", 0.4986, 0.7486, 0.1761], ["Ge", 0.7514, 0.5014, 0.1761], ["Si", 0.1236, 0.1264, 0.1321], ["Si", 0.3764, 0.3736, 0.1321], ["Si", 0.1236, 0.6264, 0.1321], ["Si", 0.3764, 0.8736, 0.1321], ["Si", 0.6236, 0.1264, 0.1321], ["Si", 0.8764, 0.3736, 0.1321], ["Si", 0.6236, 0.6264, 0.1321], ["Si", 0.8764, 0.8736, 0.1321], ["Si", 0.9949, 0.005, 0.0903], ["Si", 0.2514, 0.254, 0.0884], ["Si", 0.0004, 0.4965, 0.0911], ["Si", 0.253, 0.7497, 0.0894], ["Si", 0.5029, 0.9996, 0.0878], ["Si", 0.7525, 0.2457, 0.0858], ["Si", 0.4973, 0.5016, 0.0876], ["Si", 0.7433, 0.7559, 0.0912], ["Ge", 0.1131, 0.3703, 0.0432], ["Si", 0.3884, 0.1371, 0.0467], ["Ge", 0.1223, 0.8789, 0.0497], ["Si", 0.3743, 0.6312, 0.0424], ["Ge", 0.6245, 0.3752, 0.0429], ["Si", 0.882, 0.1197, 0.0398], ["Ge", 0.6206, 0.8672, 0.0407], ["Si", 0.8793, 0.6345, 0.0549], ["Si", 0.0261, 0.2194, 0.9952], ["Ge", 0.2461, 0.0171, 0.0096], ["Si", 0.9936, 0.7534, 0.0098], ["Ge", 0.2082, 0.5355, 0.0029], ["Si", 0.495, 0.2605, 0.9963], ["Ge", 0.779, 0.9621, 0.9957], ["Si", 0.5222, 0.7182, 0.9959], ["Ge", 0.7548, 0.5281, 0.0074], ["La", 0.0199, 0.463, 0.9176], ["O", 0.0337, 0.915, 0.8152], ["O", 0.3197, 0.3407, 0.8866], ["O", 0.39, 0.8907, 0.5615], ["La", 0.9881, 0.1659, 0.7113], ["La", 0.6253, 0.5844, 0.6169], ["O", 0.3172, 0.5367, 0.835], ["O", 0.0497, 0.6763, 0.8927], ["Be", 0.0916, 0.6599, 0.6308], ["O", 0.3911, 0.3304, 0.97], ["Be", 0.5114, 0.3875, 0.5725], ["O", 0.129, 0.1545, 0.8519], ["Be", 0.891, 0.4557, 0.8328], ["O", 0.6342, 0.6678, 0.8895], ["O", 0.9844, 0.7068, 0.6037], ["O", 0.4043, 0.8871, 0.7433], ["O", 0.6594, 0.4128, 0.6634], ["O", 0.6527, 0.929, 0.7307], ["O", 0.7897, 0.7287, 0.6589], ["O", 0.8035, 0.2693, 0.4829], ["Be", 0.499, 0.8796, 0.531], ["La", 0.5346, 0.2142, 0.8266], ["Be", 0.7871, 0.8243, 0.8254], ["Be", 0.6731, 0.1345, 0.9309], ["La", 0.1136, 0.3093, 0.5611], ["O", 0.304, 0.68, 0.7177], ["O", 0.1407, 0.1278, 0.9839], ["O", 0.4778, 0.976, 0.4918], ["O", 0.9503, 0.9789, 0.4819], ["O", 0.0484, 0.5902, 0.67], ["O", 0.0283, 0.4503, 0.8454], ["O", 0.9806, 0.2732, 0.9506], ["O", 0.0441, 0.2033, 0.6307], ["O", 0.5737, 0.4054, 0.7692], ["O", 0.8735, 0.0046, 0.7632], ["La", 0.9868, 0.6539, 0.5323], ["O", 0.4732, 0.7562, 0.9491], ["O", 0.8571, 0.7036, 0.8235], ["Be", 0.538, 0.3441, 0.6621], ["O", 0.9113, 0.1267, 0.5631], ["La", 0.4292, 0.1111, 0.5805], ["O", 0.9937, 0.2586, 0.7808], ["O", 0.1136, 0.8318, 0.542], ["O", 0.1748, 0.2644, 0.7009], ["O", 0.4419, 0.5224, 0.9151], ["O", 0.2991, 0.1705, 0.6373], ["Be", 0.3774, 0.5324, 0.7895], ["O", 0.6304, 0.6201, 0.987], ["O", 0.0155, 0.8037, 0.7371], ["La", 0.0588, 0.986, 0.5993], ["La", 0.7824, 0.0013, 0.5308], ["La", 0.248, 0.976, 0.8118], ["O", 0.8394, 0.4538, 0.7863], ["O", 0.828, 0.5143, 0.9569], ["O", 0.2303, 0.673, 0.6218], ["O", 0.2992, 0.75, 0.4815], ["O", 0.2039, 0.0984, 0.5557], ["La", 0.187, 0.3321, 0.8104], ["O", 0.6795, 0.1396, 0.7774], ["O", 0.7912, 0.7503, 0.4869], ["La", 0.2106, 0.4934, 0.6977], ["O", 0.3392, 0.433, 0.7586], ["Be", 0.7062, 0.717, 0.5264], ["O", 0.453, 0.6518, 0.7869], ["O", 0.7595, 0.6107, 0.5534], ["O", 0.1224, 0.0064, 0.742], ["La", 0.6502, 0.4166, 0.9138], ["O", 0.2083, 0.932, 0.8839], ["La", 0.8418, 0.7179, 0.9032], ["Be", 0.4021, 0.4571, 0.8687], ["Be", 0.3447, 0.4201, 0.9324], ["O", 0.8445, 0.8949, 0.598], ["O", 0.142, 0.5175, 0.5446], ["Be", 0.765, 0.4692, 0.5529], ["O", 0.4831, 0.9987, 0.6747], ["O", 0.8958, 0.8333, 0.979], ["O", 0.9117, 0.3749, 0.712], ["Be", 0.4597, 0.3797, 0.7432], ["La", 0.6858, 0.9642, 0.6479], ["O", 0.8902, 0.4007, 0.5497], ["La", 0.6565, 0.5775, 0.8105], ["La", 0.5739, 0.8954, 0.8785], ["O", 0.6444, 0.1124, 0.4574], ["O", 0.5963, 0.205, 0.9646], ["O", 0.1157, 0.62, 0.4512], ["O", 0.7849, 0.1391, 0.6736], ["La", 0.9083, 0.6172, 0.7192], ["O", 0.1249, 0.1203, 0.4523], ["O", 0.2233, 0.4946, 0.9484], ["La", 0.9294, 0.0878, 0.8345], ["Be", 0.3846, 0.3507, 0.501], ["Be", 0.9598, 0.3939, 0.761], ["O", 0.2658, 0.7628, 0.8023], ["O", 0.0692, 0.502, 0.7601], ["La", 0.2318, 0.9515, 0.5044], ["Be", 0.6753, 0.7279, 0.6898], ["Be", 0.5137, 0.9346, 0.7184], ["O", 0.6826, 0.1968, 0.8874], ["O", 0.2213, 0.3745, 0.6253], ["Be", 0.7352, 0.0258, 0.7571], ["O", 0.0896, 0.6591, 0.9852], ["O", 0.6962, 0.6923, 0.7368], ["Be", 0.4933, 0.6566, 0.9057], ["Be", 0.3598, 0.747, 0.7587], ["O", 0.6213, 0.6143, 0.4549], ["O", 0.2627, 0.2909, 0.485], ["O", 0.4375, 0.2966, 0.5412], ["La", 0.0732, 0.6756, 0.8157], ["O", 0.4655, 0.5315, 0.5776], ["La", 0.2666, 0.1263, 0.9088], ["O", 0.8093, 0.4828, 0.8715], ["O", 0.9484, 0.4683, 0.4755], ["Be", 0.102, 0.8925, 0.7115], ["O", 0.304, 0.9566, 0.9622], ["O", 0.5595, 0.7498, 0.6638], ["O", 0.6173, 0.8143, 0.5403], ["O", 0.5377, 0.4172, 0.8519], ["O", 0.4374, 0.0498, 0.8653], ["O", 0.1435, 0.9113, 0.6651], ["Be", 0.3403, 0.3042, 0.6291], ["Be", 0.8802, 0.3713, 0.5008], ["O", 0.6507, 0.089, 0.5875], ["La", 0.3426, 0.8065, 0.6635], ["O", 0.4119, 0.7401, 0.8722], ["Be", 0.1684, 0.2502, 0.6496], ["Be", 0.9947, 0.9219, 0.7668], ["O", 0.4354, 0.4684, 0.4806], ["Be", 0.3649, 0.6837, 0.8291], ["La", 0.8002, 0.2521, 0.6085], ["La", 0.7183, 0.3109, 0.7299], ["La", 0.3073, 0.6431, 0.5532], ["La", 0.2446, 0.7752, 0.9222], ["Be", 0.8712, 0.7706, 0.6203], ["O", 0.4748, 0.3224, 0.6194], ["O", 0.6617, 0.3959, 0.5714], ["O", 0.7183, 0.0032, 0.9452], ["O", 0.3438, 0.1742, 0.7863], ["O", 0.7982, 0.9043, 0.8656], ["O", 0.4713, 0.3005, 0.7026], ["Be", 0.6594, 0.8115, 0.7594], ["O", 0.6554, 0.8255, 0.8075], ["La", 0.3294, 0.1237, 0.7135]]}, "definitions": "The barrier for holes is the channel's valence edge less the insulator's, and that for electrons is the insulator's conduction edge less the channel's. By our own rule, the glass's valence edge passes over one filled level for every 20 anions, which in oxides usually puts it 0.2 to 0.7 eV under the highest, and with nitrogen can put it further. Its conduction edge passes over up to as many empty levels that are spread over fewer than ten atoms.", "run_times": ["r²SCAN and HSE06 on the channel's crystal in our DFT code (8 atoms): 120 s on 16 vCPUs (Intel Xeon).", "melt, quench and vibrations of the glass with PET-MAD, 6 runs (108 atoms): 2,300 to 4,019 s each on 4 vCPUs (AMD EPYC).", "r²SCAN relaxation of the glass in our DFT code, 6 runs (108 atoms): 173 to 615 s each on 16 vCPUs (AMD EPYC, Intel Xeon).", "levels of the glass in our DFT code, once with HSE06 and twice with dielectric-dependent PBE0, 6 runs (108 atoms): 226 to 389 s each on 16 vCPUs (AMD EPYC, Intel Xeon).", "melt and quench of the insulator on the channel with PET-MAD, 10 runs (230 atoms): 471 to 2,095 s each on 16 vCPUs (AMD EPYC, Intel Xeon).", "r²SCAN relaxation of the stack in our DFT code, 10 runs (230 atoms): 203 to 580 s each on 16 vCPUs (Intel Xeon)."]}